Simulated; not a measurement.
{"formula": "Sr2AmOsO6", "space_group": "P2_1/c", "property": "Bader charges", "method": {"name": "r²SCAN, with Bader's analysis of the density", "program": "our DFT code", "known_error": "In our tests on over 100 crystals, our DFT code's and VASP's mean charges of an element differed by 0.01 e in the median, and by about 0.3 e at most, in perchlorates, where our DFT code's match a calculation with all the electrons."}, "notes": ["A Bader charge is not an oxidation state: in a salt it's usually smaller, and in an alloy it also counts how the atoms share the space.", "Our own script averages the atoms' charges, and gives any maximum of the density on a bond between two like atoms of a non-metal or metalloid to those atoms.", "Electrons between the atoms, as in an electride, count as an atom's unless the density has a maximum there.", "The values leave out spin–orbit coupling.", "The remaining notes are on the crystal's structure and ground state.", "Nearly all the compounds of Am from which the hull is built are copies of like elements' compounds, so a missing competing phase is likelier than usual.", "A partly filled 5f shell has several states in r²SCAN, and a calculation can end in one that is up to 0.1 eV per atom above the lowest, with another gap and another ranking of the magnetic orders. In our tests against measurement, r²SCAN bound trivalent americium too weakly, by about 0.8 eV for each Am atom, and tetravalent by 0.4. So it can make americium divalent where it really isn't.", "The ground state's moments on americium are the spins alone, without the orbital moments that spin–orbit coupling brings. In trivalent americium, the usual kind, the orbital moment cancels the spin, so americium may really have no moment.", "r²SCAN puts the filled 5f levels of americium too high and the empty ones too low, which can close a gap, and then makes its magnetic order unreliable.", "Without a U, r²SCAN can turn an insulating oxide or halide with moments into a metal.", "The magnetic orders were compared without spin–orbit coupling, which is strong on Os, and can change which is lowest.", "r²SCAN can give a metal moments that are too large, or that the real one lacks, and can choose the wrong order."], "caution": "The crystal's structure or ground state is in some doubt; see the notes after the results.", "values": {"mean_charges_e": {"Sr": 1.62, "Am": 2.08, "Os": 2.26, "O": -1.26}, "mean_basin_volumes_Å3": {"Sr": 16.6, "Am": 16.5, "Os": 11.0, "O": 13.6}}, "structure": {"cell": {"a": 5.832, "b": 5.923, "c": 10.005, "beta": 124.72}, "sites": [["Sr", "4e", 0.2627, 0.0411, 0.7512], ["Am", "2a", 0, 0, 0], ["Os", "2d", 0.5, 0, 0.5], ["O", "4e", 0.1853, 0.0265, 0.2674], ["O", "4e", 0.2734, 0.6944, 0.0422], ["O", "4e", 0.3564, 0.2295, 0.0475]], "relaxed_in": "r²SCAN", "starting_structure": "a guess, made by putting other elements into another crystal's structure, with its cell estimated from like compounds, by learned potentials and a fit to DFT's volumes"}, "ground_state": {"method": "r²SCAN", "program": "our DFT code", "energy_above_hull_meV_per_atom": 4, "magnetic_order": "ferrimagnetic", "kind_of_order_is_decided_in_this_method": false}, "notes_on_the_results": {"notes": ["The remaining notes are on the crystal's structure and ground state.", "The magnetic order is undecided, since the lowest states are too close to rank with confidence.", "The gap depends on the order: in r²SCAN and on the same k-points, another state, with opposed spins and no net moment, has a gap of 0.25 eV.", "Spin–orbit coupling takes the ground state's density of states at the Fermi level from 0.03 to 0.18 per eV per atom."]}, "run_times": {"this_property": ["Our DFT code, r²SCAN single point with Bader charges (20 atoms, 384 k-points, spin-polarised): 5.0 min on 16 vCPUs (Intel Xeon)."]}}